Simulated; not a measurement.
{"formula": "NaCaCeBr6", "space_group": "P-31c", "property": "Bader charges", "method": {"name": "r²SCAN+U (U = 1 eV on Ce), with Bader's analysis of the density", "program": "our DFT code", "known_error": "In our tests on over 100 crystals, our DFT code's and VASP's mean charges of an element differed by 0.01 e in the median, and by about 0.3 e at most, in perchlorates, where our DFT code's match a calculation with all the electrons."}, "notes": ["A Bader charge is not an oxidation state: in a salt it's usually smaller, and in an alloy it also counts how the atoms share the space.", "Our own script averages the atoms' charges, and gives any maximum of the density on a bond between two like atoms of a non-metal or metalloid to those atoms.", "The remaining notes are on the crystal's structure and ground state.", "In our tests on UO₂, CeO₂ and CeF₃, the gap in r²SCAN+U was about 1 to 3 eV too narrow (against the measured gaps in Chen and Kaltsoyannis, J. Phys. Chem. C 126, 11426, 2022; Lukens et al., Chemical Science, 2023; and Itoh et al., Journal of Luminescence, 2009).", "r²SCAN+U can choose the wrong magnetic order, or give one to a crystal that really has none."], "caution": "The crystal's structure or ground state is in some doubt; see the notes after the results.", "structure": {"cell": {"a": 7.397, "c": 13.057}, "sites": [["Na", "2b", 0, 0, 0], ["Ca", "2c", "1/3", "2/3", 0.25], ["Ce", "2d", "2/3", "1/3", 0.25], ["Br", "12i", 0.003, 0.3474, 0.1261]], "relaxed_in": "r²SCAN+U (U = 1 eV on Ce)", "starting_structure": "a calculated one from the Alexandria database"}, "values": {"mean_charges_e": {"Na": 0.9, "Ca": 1.57, "Ce": 2.0, "Br": -0.74}, "mean_basin_volumes_Å3": {"Na": 10.6, "Ca": 13.8, "Ce": 21.0, "Br": 43.3}}, "ground_state": {"method": "r²SCAN+U", "program": "our DFT code", "energy_above_hull_meV_per_atom": 19, "magnetic_order": "ferromagnetic", "kind_of_order_is_decided_in_this_method": false}, "notes_on_the_results": {"notes": ["The remaining notes are on the crystal's structure and ground state.", "The magnetic order is undecided, since the lowest states are too close to rank with confidence. The spins lie 7.4 Å or more apart and hardly couple, so they would be paramagnetic at all but the lowest temperatures."]}, "run_times": {"this_property": ["Our DFT code, r²SCAN+U single point with Bader charges (18 atoms, 75 k-points, spin-polarised): 33 s on 16 vCPUs (Intel Xeon)."]}}